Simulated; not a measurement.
{"series": "OH* → H* + O* on Rh(111)", "what_changes": "the layer that covers the face", "about": "These values are gathered from the members' own records, and the series may have further members that aren't given here. A pair of members is compared in the methods that have both. The methods disagree on it if two put it in opposite orders, each by more than any stated margin, and it's otherwise too close to tell if one is within that margin. Signs are counted likewise. A percentage is null where the mean size is within the margin. Agreement between methods doesn't show that they're right.", "quantities": [{"quantity": "the top above the reactants, in eV", "methods_and_checks": ["Plane-wave PAW DFT. rev-vdW-DF2 made the structures and vibrations, from starts that learned potentials proposed, and r²SCAN+rVV10, optB88-vdW and RPBE are single points on those structures. optB88-vdW is close kin to rev-vdW-DF2, so their agreement shows little. RPBE has no dispersion, so it binds large fragments too weakly, to the slab and to each other. A star marks what is adsorbed. Energies are electronic, with no zero-point energy unless they say so. PET-MAD ran with D3 dispersion. A covered cell keeps its whole layer, and no barrier to getting through that is counted. Against 15 barriers of small molecules on Ru, Rh, Ir and NiAl, derived from measurements (three are those of functionals that match molecular beams, one of them RPBE), the mean absolute error was 0.41 eV (46% of the mean size) in rev-vdW-DF2, 0.50 (55%) in r²SCAN+rVV10, 0.35 (39%) in optB88-vdW and 0.16 (18%) in RPBE. On average rev-vdW-DF2 put the 7 from the gas 0.56 eV (77%) too low, the 5 splittings on the surface 0.29 eV (31%) too low and the 3 recombinations 0.28 eV (22%) too high. In rev-vdW-DF2, 29 differences between them of over 0.2 eV (0.87 on average) were 58% off, and 86% had the right sign. So rev-vdW-DF2 missed our pass mark (0.2 eV and 25%, with differences under 50% off and 85% right in sign). RPBE met it. Trends between faces are barely tested. No measured case had a halogen, a precursor or a large ligand, or was on Mo or a silicide. That check is of clean faces. Among spectators only two values were checked, water's binding among O on Ru and CO's barrier to burning among O on Rh (with 0.44 of a layer, against the measured 0.5), and the mean absolute error was 0.18 eV (20% of the mean size) in rev-vdW-DF2, 0.33 (37%) in r²SCAN+rVV10, 0.18 (21%) in optB88-vdW and 0.27 (30%) in RPBE. These are too few for a pass."], "members": [{"member": "none", "rev-vdW-DF2": 1.0, "r²SCAN+rVV10": 1.11, "optB88-vdW": 1.05, "RPBE": 0.97}, {"member": "CH3C*, 6 in the cell, or 6.0 a nm²", "rev-vdW-DF2": 0.92, "r²SCAN+rVV10": 1.0, "optB88-vdW": 0.98, "RPBE": 1.01}, {"member": "O*, 8 in the cell, or 7.9 a nm²", "note": "Its own record lists doubts. ", "rev-vdW-DF2": 1.44, "r²SCAN+rVV10": 1.52, "optB88-vdW": 1.52, "RPBE": 1.55}, {"member": "O*, 10 in the cell, or 9.9 a nm²", "note": "Its own record lists doubts. ", "rev-vdW-DF2": 1.35, "r²SCAN+rVV10": 1.41, "optB88-vdW": 1.43, "RPBE": 1.46}, {"member": "O*, 12 in the cell, or 11.9 a nm²", "rev-vdW-DF2": 1.49, "r²SCAN+rVV10": 1.47, "optB88-vdW": 1.55, "RPBE": 1.6}], "agreement": {"margin": 0.05, "all methods but RPBE": {"on_each_member's_sign": {"agree": 5, "disagree": 0}, "on_each_pair's_order": {"agree": 9, "disagree": 0, "too_close_to_tell": 1}}, "all methods": {"on_each_member's_sign": {"agree": 5, "disagree": 0}, "on_each_pair's_order": {"agree": 8, "disagree": 0, "too_close_to_tell": 2}}, "r²SCAN+rVV10 against rev-vdW-DF2": {"on_each_member's_sign": {"agree": 5, "disagree": 0}, "on_each_pair's_order": {"agree": 9, "disagree": 0, "too_close_to_tell": 1}, "mean_difference": 0.062, "mean_absolute_difference_as_percent_of_the_mean_size": 5.6, "mean_absolute_difference_in_changes_between_members_as_percent_of_their_mean_size": 17.7}, "optB88-vdW against rev-vdW-DF2": {"on_each_member's_sign": {"agree": 5, "disagree": 0}, "on_each_pair's_order": {"agree": 9, "disagree": 0, "too_close_to_tell": 1}, "mean_difference": 0.066, "mean_absolute_difference_as_percent_of_the_mean_size": 5.3, "mean_absolute_difference_in_changes_between_members_as_percent_of_their_mean_size": 5.1}, "RPBE against rev-vdW-DF2": {"on_each_member's_sign": {"agree": 5, "disagree": 0}, "on_each_pair's_order": {"agree": 8, "disagree": 0, "too_close_to_tell": 2}, "mean_difference": 0.078, "mean_absolute_difference_as_percent_of_the_mean_size": 7.3, "mean_absolute_difference_in_changes_between_members_as_percent_of_their_mean_size": 19.0}}}]}